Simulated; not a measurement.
{"formula": "Ca3Pt8Cu", "space_group": "R3m", "property": "relaxed structure and formation energy", "method": {"name": "r²SCAN", "program": "our DFT code", "known_error": "On alloys and other crystals with few anions or none in our tests, it missed measured formation enthalpies by 0.05 eV per atom and volumes by 1.5% on average. Its competing phases and elements may have used any of our builds. Put on one zero, their energies agreed within 0.13 meV per atom in nine of ten, but about one magnetic run in fifty ended in another state."}, "notes": ["A learned potential took the relaxation's first steps, and DFT finished it. No distortion of lower symmetry was looked for, except any that an order of spins or orbitals brings, so the crystal may be unstable against one.", "The values with spin–orbit coupling rest on a further run, with no atom moved. All the others leave it out. In our tests on six compounds, our DFT code and VASP differed by 0.01 eV per atom on average in the coupling's effect on the formation energy.", "The hull is built from a list of measured and predicted phases of these elements, in the same method. Most of those were relaxed by a learned potential and then loosely by DFT, which in a few left the potential's cell as it was.", "In our tests the cohesive energies of 22 transition metals missed by 0.4 eV per atom on average, and a compound carries its elements' errors in proportion.", "The states at the Fermi level are averaged over about 0.1 eV.", "A label such as Ca1 counts that element's sites, in the structure's order.", "The formation energy is relative to fcc Ca, fcc Pt and fcc Cu.", "Our list of phases has no other structure of this formula, so none was compared."], "structure": {"cell": {"a": 5.36, "c": 26.225}, "sites": [["Ca", "3a", 0, 0, 0], ["Ca", "3a", 0, 0, 0.1295], ["Ca", "3a", 0, 0, 0.5143], ["Pt", "3a", 0, 0, 0.3163], ["Pt", "3a", 0, 0, 0.8171], ["Pt", "9b", 0.167, 0.833, 0.3995], ["Pt", "9b", 0.1665, 0.8335, 0.9011], ["Cu", "3a", 0, 0, 0.6461]], "relaxed_in": "r²SCAN", "before_relaxation": {"source": "a calculated one from the Alexandria database", "space_group": "R3m", "cell": {"a": 5.419, "c": 26.386}, "sites": [["Ca", "3a", 0, 0, 0], ["Ca", "3a", 0, 0, 0.1292], ["Ca", "3a", 0, 0, 0.5145], ["Pt", "3a", 0, 0, 0.3163], ["Pt", "3a", 0, 0, 0.8169], ["Pt", "9b", 0.1669, 0.8331, 0.3995], ["Pt", "9b", 0.1665, 0.8335, 0.9009], ["Cu", "3a", 0, 0, 0.6455]]}}, "values": {"formation_energy_eV_per_atom": -0.77, "energy_above_hull_meV_per_atom": 48, "cohesive_energy_eV_per_atom": 5.4, "band_gap_eV": 0.0, "states_at_fermi_level_per_eV_per_atom": 0.61, "unenhanced_sommerfeld_coefficient_mJ_per_K2_per_mol_of_atoms": 1.43, "density_g_per_cm3": 13.32, "volume_Å3_per_atom": 18.13, "magnetic_order": "none", "formation_energy_with_spin_orbit_eV_per_atom": -0.746, "band_gap_with_spin_orbit_eV": 0.0, "states_at_fermi_level_with_spin_orbit_per_eV_per_atom": 0.6, "dimensions_of_bonding": 3, "is_polar": true, "nearest_neighbours_Å": {"Pt–Pt": 2.65, "Pt–Cu": 2.75, "Ca–Pt": 3.02}, "neighbours": {"Ca1": "12 Pt (3 at 3.02, 3 at 3.13 and 6 at 3.19 Å), 3 Cu at 3.14 Å and 1 Ca at 3.40 Å", "Ca2": "12 Pt (3 at 3.14, 6 at 3.15 and 3 at 3.16 Å) and 4 Ca (3 at 3.38 and 1 at 3.40 Å)", "Ca3": "12 Pt (6 at 3.03, 3 at 3.20 and 3 at 3.39 Å), 3 Ca at 3.38 Å and 1 Cu at 3.46 Å", "Pt1": "6 Pt (3 at 2.65 and 3 at 2.68 Å), 3 Cu at 3.10 Å and 3 Ca at 3.13 Å [distorted icosahedron]", "Pt2": "6 Pt (3 at 2.69 and 3 at 2.70 Å) and 6 Ca (3 at 3.14 and 3 at 3.20 Å) [icosahedron]", "Pt3": "6 Pt at 2.67 to 2.70 Å, 1 Cu at 2.75 Å and 5 Ca (2 at 3.15, 2 at 3.19 and 1 at 3.39 Å) [icosahedron]", "Pt4": "6 Pt (1 at 2.65, 4 at 2.68 and 1 at 2.69 Å), 4 Ca (1 at 3.02, 2 at 3.03 and 1 at 3.16 Å) and 2 Cu at 3.38 Å [distorted icosahedron]", "Cu": "12 Pt (3 at 2.75, 3 at 3.10 and 6 at 3.38 Å) and 4 Ca (3 at 3.14 and 1 at 3.46 Å)"}, "lowest_mixture_of_other_formulas": [{"formula": "CaPt2", "space_group": "Fd-3m", "share_of_atoms": 0.5, "formation_energy_eV_per_atom": -1.024, "structure_is_from": "the Materials Project"}, {"formula": "CaPt3", "space_group": "R-3m", "share_of_atoms": 0.333, "formation_energy_eV_per_atom": -0.824, "structure_is_by_analogy": true}, {"formula": "PtCu", "space_group": "R-3m", "share_of_atoms": 0.167, "formation_energy_eV_per_atom": -0.184, "structure_is_from": "the Materials Project"}], "energy_above_that_mixture_meV_per_atom": 48}, "notes_on_the_results": {"notes": ["No lower state came from starting with parallel spins."]}, "run_times": {"relaxation_and_ground_state": ["The learned potential PET-MAD, first guess at the structure, which DFT may not use (12 atoms): 12 s on 4 vCPUs (AMD EPYC).", "Our DFT code, r²SCAN single point, 5 runs (12 atoms): from 20 s (49 k-points, spin-polarised) to 46 s (500 k-points) on 4 vCPUs, summing to 2.6 min.", "Our DFT code, r²SCAN relaxation, 2 runs (12 atoms): 17 s (196 k-points, 5 steps) and 19 s (500 k-points, 4 steps) on 16 vCPUs (AMD EPYC).", "Our DFT code, r²SCAN single point with band energies (12 atoms, 242 k-points, bands at 98 k-points): 19 s on 16 vCPUs (AMD EPYC).", "Our DFT code, r²SCAN single point with density of states (12 atoms, 108 k-points, 864-point k-mesh for the density of states): 14 s on 16 vCPUs (AMD EPYC).", "Our DFT code, r²SCAN+SOC single point with density of states (12 atoms, 108 k-points, 864-point k-mesh for the density of states): 52 s on 16 vCPUs (AMD EPYC).", "Together these used 44 vCPU-minutes."]}}